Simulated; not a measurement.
{"formula": "InS", "space_group": "R3m", "property": "relaxed structure and formation energy", "method": {"name": "r²SCAN+rVV10", "program": "dft"}, "notes": ["A learned potential took the relaxation's first steps, and DFT finished it. No distortion of lower symmetry was looked for, except any that an order of spins or orbitals brings, so the crystal may be unstable against one.", "The hull is built from a list of measured and predicted phases of these elements, in the same method. Most of those were relaxed by a learned potential and then loosely by DFT, which in a few left the potential's cell as it was.", "A label such as In1 counts that element's sites, in the structure's order.", "The formation energy is relative to fcc In and orthorhombic S₈."], "caution": "Some of these results are doubtful; see the notes after them.", "values": {"formation_energy_eV_per_atom": -0.619, "energy_above_hull_meV_per_atom": 87, "cohesive_energy_eV_per_atom": 3.48, "band_gap_eV": 0.58, "gap_is_direct": false, "least_direct_gap_eV": 1.32, "density_g_per_cm3": 5.24, "volume_Å3_per_atom": 23.25, "magnetic_order": "none", "dimensions_of_bonding": 3, "is_polar": true, "nearest_neighbours_Å": {"In–S": 2.61}, "neighbours": {"In1": "6 S (3 at 2.61 and 3 at 2.68 Å) [InS₆ octahedron]", "In2": "6 S (3 at 3.01 and 3 at 3.27 Å) [InS₆ trigonal prism]", "S1": "6 In (3 at 2.61 and 3 at 3.27 Å)", "S2": "6 In (3 at 2.68 and 3 at 3.01 Å)"}, "shortest_distances_of_other_pairs_Å": {"In–In": 3.8}, "lowest_mixture_of_other_formulas": [{"formula": "In6S7", "space_group": "P2_1/m", "share_of_atoms": 0.65, "formation_energy_eV_per_atom": -0.719, "structure_is_from": "the Materials Project"}, {"formula": "In4S3", "space_group": "Pnnm", "share_of_atoms": 0.35, "formation_energy_eV_per_atom": -0.584, "structure_is_by_analogy": true}], "energy_above_that_mixture_meV_per_atom": 52}, "measured": ["Measured on InS (orthorhombic, Pnnm): band gap 2.11 eV (single crystal, 10 K, optical absorption).", "Measured on InS (orthorhombic, Pnnm): band gap 2.07 eV (4.2 K).", "Measured on InS (orthorhombic, Pnnm): density 5.2 g/cm³ (298 K).", "Measured on InS (Pnnm): formation enthalpy -33 kcal/mol (298 K).", "Measured on InS (Pnnm): formation enthalpy -32 kcal/mol (298 K).", "Measured on InS (Pnnm): formation enthalpy -138.1 kJ/mol (298.15 K).", "Measured on InS (orthorhombic, Pnnm): smallest direct gap 2.58 eV (single crystal, 10 K, optical absorption).", "Measured on InS (β, orthorhombic): smallest direct gap 2.58 eV.", "Measured on InS (Pnnm): smallest direct gap 2.44 eV (single crystal, 300 K, optical measurements).", "Measured on InS (Pnnm): volume 23.29 Å³/atom (diffraction)."], "structure": {"cell": {"a": 3.803, "c": 22.282}, "sites": [["In", "3a", 0, 0, 0], ["In", "3a", 0, 0, 0.172], ["S", "3a", 0, 0, 0.3967], ["S", "3a", 0, 0, 0.598]], "relaxed_in": "r²SCAN+rVV10", "before_relaxation": {"source": "a calculated one from the Alexandria database", "space_group": "R3m", "cell": {"a": 3.865, "c": 22.35}, "sites": [["In", "3a", 0, 0, 0], ["In", "3a", 0, 0, 0.1709], ["S", "3a", 0, 0, 0.3977], ["S", "3a", 0, 0, 0.5989]]}}, "notes_on_the_results": {"notes": ["With a gap as narrow as this crystal's, r²SCAN+rVV10 can put the wrong valley lowest, as it does in Ge.", "Through its 6 S, each In shares a face with 1 In, edges with 9 In, and corners with 9 In (In–S–In 133 to 172°).", "The crystal lies 87 meV per atom above another structure of this formula, a measured one (COD 1540925) in space group Pnnm. That structure has a formation energy of −0.706 eV per atom and 23.7 Å³ per atom, and is listed with 8 atoms in its primitive cell. On its own mesh of k-points, that structure's gap is 1.6 eV in r²SCAN+rVV10.", "No moments survive from a start with parallel spins.", "The band gap is indirect, from a point near k = (0.02, 0.05, 1.48) to the zone-boundary point k = (0, 0.5, 1). The least direct gap lies at the zone-boundary point k = (0, 0, 1.5). Here k is in the reciprocal axes of the conventional cell.", "At its size, the gap in r²SCAN+rVV10 is typically 20 to 40% too narrow, by our tests, and can be under half the real one."], "on_the_method": {"known_error": "On compounds with a large volume per atom in our tests, it missed measured formation enthalpies by 0.06 eV per atom and volumes by 1.7% on average. Its competing phases and elements may have used any of our builds. Put on one zero, their energies agreed within 0.13 meV per atom in nine of ten, but about one magnetic run in fifty ended in another state."}}, "run_times": {"relaxation_and_ground_state": ["The learned potential PET-MAD, first guess at the structure, which DFT may not use (4 atoms): 20 s on 4 vCPUs (AMD EPYC).", "r²SCAN+rVV10 single point (4 atoms, 100 k-points, spin-polarised): 9 s on 4 vCPUs (Intel Xeon).", "r²SCAN+rVV10 relaxation, 2 runs (4 atoms): 13 s (242 k-points, 8 steps) and 19 s (400 k-points, 4 steps) on 4 vCPUs (Intel Xeon).", "r²SCAN+rVV10 single point with band energies, 3 runs (4 atoms, 256 k-points): from 7 s (bands at 15 k-points) to 12 s (bands at 154 k-points) on 4 vCPUs (Intel Xeon), summing to 28 s.", "Together these used 5.9 vCPU-minutes."]}}